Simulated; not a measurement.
{"formula": "CsPbI2Br", "space_group": "Pnma", "property": "relaxed structure and ground state", "method": {"name": "PBE0", "program": "dft", "in_general": "The crystal is relaxed with density functional theory in a plane-wave PAW code, using PBE0, a hybrid functional with a quarter of exact exchange, with spin. DFT starts from a learned potential's guess (PET-MAD or PET-OMat) where that lies near the starting structure, and from the starting structure too where the guess goes far. A few collinear magnetic orders are tried wherever a moment survives, and the relaxation keeps the starting symmetry unless such an order lowers it. All this is at 0 K, for perfectly ordered crystals, without zero-point energy, spin–orbit coupling, a Hubbard U or long-range dispersion forces. Here r²SCAN relaxes each crystal first and searches its magnetic orders. PBE0 then relaxes it again on a coarser k-mesh, and its energy is corrected to the usual mesh by the change that r²SCAN shows between the two. In HSE06, where we tested it, that leaves an error of about 2 meV per atom in an insulator, and up to 20 in a metal. Where both functionals give a crystal no moments and a gap of over 0.15 eV, and r²SCAN shows that the coarser mesh displaces its structure, that is corrected in the same way.", "caveats": ["PBE0 is meant for wide gaps. In our tests, those that it put under 5 eV were 0.5 eV too wide on average, though ZnO's and AgCl's were a little too narrow.", "Spin–orbit coupling, which is left out, may narrow this gap. In our tests on 186 insulators with lead, pooled over methods from PBE and r²SCAN to hybrids and G₀W₀, it took 0.3 eV off the gap in the median, and up to 1.4.", "The real perovskite has I and Br mixed. This is an ordered model of it."]}, "structure": {"cell": {"a": 9.063, "b": 11.75, "c": 8.723}, "sites": [["Cs", "4c", 0.0741, 0.25, 0.5067], ["Pb", "4a", 0, 0, 0], ["I", "8d", 0.2058, 0.5462, 0.7026], ["Br", "4c", 0.4771, 0.25, 0.5838]], "relaxed_in": "PBE0", "starting_structure": "a guess, made by putting Br on a third of the I sites of the black orthorhombic CsPbI3 from the Crystallography Open Database", "before_relaxation": {"space_group": "Pnma", "cell": {"a": 8.708, "b": 12.264, "c": 8.427}, "sites": [["Cs", "4c", 0.0616, 0.25, 0.4799], ["Pb", "4a", 0, 0, 0], ["I", "8d", 0.1987, 0.5327, 0.6955], ["Br", "4c", 0.497, 0.25, 0.5646]]}}, "values": {"volume_Å3_per_atom": 46.45, "density_g_per_cm3": 4.82, "formation_energy_eV_per_atom": -1.25, "band_gap_eV": 3.08, "least_direct_gap_eV": 3.08, "magnetic_order": "none"}, "notes_on_the_results": {"notes": ["Relaxed CsPbI₂Br: space group Pnma, 20 atoms in the primitive cell, 46.45 Å³ per atom, 4.82 g/cm³", "Neighbours: Cs has 2 Br at 3.68 and 3.71 Å and 6 I (2 at 3.94, 2 at 4.06 and 2 at 4.09 Å). Pb has 2 Br at 3.03 Å and 4 I at 3.24 Å [PbBr₂I₄ octahedron]. I has 2 Pb at 3.24 Å (152° apart) and 3 Cs (1 at 3.94, 1 at 4.06 and 1 at 4.09 Å). Br has 2 Pb at 3.03 Å (151° apart) and 2 Cs at 3.68 and 3.71 Å.", "DFT ends in this structure both from the starting structure and from a learned potential's guess. Those two relaxations were in r²SCAN, from whose result PBE0 went on.", "Formation energy: −1.250 eV per atom, from bcc Cs (space group Im-3m), fcc Pb (space group Fm-3m), solid I₂ (space group Cmce) and solid Br₂ (space group Cmce).", "Magnetism: no moments.", "r²SCAN had relaxed the crystal to 46.01 Å³ per atom.", "Band gap (PBE0): 3.08 eV, direct, at Γ. Spin–orbit coupling, which is left out, may narrow this gap. In our tests on 186 insulators with lead, pooled over methods from PBE and r²SCAN to hybrids and G₀W₀, it took 0.3 eV off the gap in the median, and up to 1.4. On this structure r²SCAN's gap is 2.21 eV, and direct. PBE0 is meant for wide gaps. In our tests, those that it put under 5 eV were 0.5 eV too wide on average, though ZnO's and AgCl's were a little too narrow."]}, "run_times": {"this_calculation": ["The learned potential PET-MAD, first guess at the structure, which DFT may not use (20 atoms): 11 s on 4 vCPUs (AMD EPYC).", "r²SCAN single point, 3 runs (20 atoms): from 12 s (8 k-points) to 28 s (18 k-points, spin-polarised) on 4 vCPUs (AMD EPYC), summing to 68 s.", "r²SCAN single point (20 atoms, 54 k-points): 14 s on 16 vCPUs (AMD EPYC).", "r²SCAN relaxation, 2 runs (20 atoms): 23 s (54 k-points, 3 steps) and 38 s (18 k-points, 5 steps) on 16 vCPUs (AMD EPYC).", "r²SCAN relaxation (20 atoms, 8 k-points, 5 steps): 30 s on 4 vCPUs (AMD EPYC).", "PBE0 relaxation (20 atoms, 8 k-points, 3 steps): 84 s on 32 vCPUs (AMD EPYC).", "r²SCAN single point with band energies (20 atoms, 18 k-points, bands at 47 k-points): 22 s on 16 vCPUs (AMD EPYC).", "r²SCAN single point with band energies (20 atoms, 18 k-points, bands at 4 k-points): 20 s on 4 vCPUs (AMD EPYC).", "PBE0 single point (20 atoms, 8 k-points): 18 s on 32 vCPUs (AMD EPYC).", "Together these used 89 vCPU-minutes."]}}